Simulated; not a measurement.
{"formula": "Li2FeSiO4", "space_group": "Pnma", "property": "orbital make-up of the electronic states", "method": {"name": "r²SCAN+U (U = 2.5 eV on Fe), with Löwdin's projections of the states", "program": "our DFT code", "known_error": "In our tests on eleven compounds of Cr to Ni, VASP's U, which acts on other orbitals than our DFT code's, gave the d states 1 to 9 points more of the valence edge, in one made the lowest empty state another band's, and moved the d states' centre up by up to 0.4 eV and the anion's p down by up to 0.6 in the five where those were compared, while another choice of orbitals often changes a share by 10 to 60% of itself."}, "notes": ["Our DFT code projects the states on free atoms' orbitals, made orthogonal by Löwdin's method, and our own script averages over energy, so counts and shares are approximate.", "A shell's centre is the mean energy of the middle 80% of its filled states, over all its element's atoms, and its marks are the means around their 10% and 90% points. Its count includes its share of the bonds, so a formally empty shell has one too.", "What a shell has below the lowest energy that is counted, as in the 2s bands of N, O and F, is left out, so its count can be short.", "Energies are from the valence-band top, and states are counted down to −12 eV. A shell may have gaps between its marks, so its centre is a mean and needn't be a level. Weight in a distant band can pull a mark far out, and the centre too.", "The U lowers the filled states of the shell that it acts on and raises the empty ones, so these figures depend on its size.", "The shares of the highest filled and the lowest empty state are means over any states that are degenerate with them. Those within 0.3 eV can differ, since a flatter band nearby can outweigh that state.", "The remaining notes are on the crystal's structure and ground state.", "In our tests on oxides, the gap in r²SCAN with a U missed measured ones by 0.5 eV on average, and was about as often too wide as too narrow.", "r²SCAN+U can choose the wrong magnetic order, or give one to a crystal that really has none."], "caution": "Some of these results are doubtful; see the notes after them.", "values": {"filled_shells": {"Fe 3d": {"electrons_per_atom": 6.2, "centre_eV": -3.28, "lower_mark_eV": -5.9, "upper_mark_eV": -0.3}, "Si 3p": {"electrons_per_atom": 0.9, "centre_eV": -5.49, "lower_mark_eV": -6.3, "upper_mark_eV": -3.5}, "O 2p": {"electrons_per_atom": 5.3, "centre_eV": -3.93, "lower_mark_eV": -6.5, "upper_mark_eV": -1.9}}, "shares_within_0.3_eV_of_the_valence_band_top_percent": {"Fe 3d": 88, "O 2p": 9, "the rest": 2}, "shares_within_0.3_eV_of_the_conduction_band_bottom_percent": {"Fe 3d": 38, "O 2p": 6, "Si 3p": 1, "the rest": 55}, "shares_of_the_highest_filled_state_percent": {"Fe 3d": 88, "O 2p": 10, "the rest": 2}, "shares_of_the_lowest_empty_state_percent": {"Fe 3d": 15, "O 2p": 3, "the rest": 81}}, "structure": {"cell": {"a": 10.585, "b": 6.304, "c": 5.025}, "sites": [["Li", "8d", 0.169, 0.0056, 0.2085], ["Fe", "4c", 0.4167, 0.25, 0.2978], ["Si", "4c", 0.0836, 0.25, 0.6955], ["O", "4c", 0.0912, 0.25, 0.3699], ["O", "4c", 0.435, 0.25, 0.7179], ["O", "8d", 0.1561, 0.0389, 0.8092]], "relaxed_in": "r²SCAN+U (U = 2.5 eV on Fe)", "starting_structure": "a calculated one from the Materials Project"}, "ground_state": {"method": "r²SCAN+U", "program": "our DFT code", "energy_above_hull_meV_per_atom": 6, "magnetic_order": "antiferromagnetic"}, "notes_on_the_results": {"notes": ["The rest of the states lies in shells that aren't named, such as most elements' outer s, or in no orbital, as between the atoms. At the conduction-band bottom it is so large that the named shells are a poor description. Most metals' empty p shells aren't projected on, so their neighbours' counts and shares take in part of that weight.", "The remaining notes are on the crystal's structure and ground state.", "The crystal lies 6 meV per atom above another structure of this formula, one from the Materials Project in space group Pnma too but with its atoms arranged differently.", "The lowest calculated mixture of competing phases rests on the fitted energy of Fe, with which that metal's compounds are usually off by 0.1 eV for each of its atoms, and seldom by over 0.3. Alloys and other metal-rich compounds of Fe are left out in r²SCAN+U, and one of them might lower the mixture.", "The electrons with a U may settle in several states, and this is the lowest that a search found in this cell."]}, "run_times": {"this_property": ["Our DFT code, r²SCAN+U single point with density of states (64 atoms, 48 k-points, 294-point k-mesh for the density of states, spin-polarised): 4.4 min on 16 vCPUs (AMD EPYC)."]}}